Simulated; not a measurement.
{"formula": "CsTbSiS4", "space_group": "P2_12_12_1", "property": "band gap under pressure", "method": {"name": "r²SCAN+rVV10, from cells of slightly less and more volume with the shape and atoms relaxed, at 0 K", "program": "our DFT code", "known_error": "In our tests of r²SCAN on nine mostly stiff crystals without moments, the gap's dE/d ln V was on average 1.0 eV from the measured one and its dE/dP 7 meV per GPa, though a soft crystal's error per GPa can be many times that; none of those tests used our PAW files with 4f in the core."}, "notes": ["With 4f held in the core, the band edges are those of the other electrons, and the real crystal may have a 4f level between them.", "The remaining notes are on the crystal's structure and ground state.", "Tb is calculated as trivalent, with its 4f electrons held in the core, so their moment and levels are left out. Its PAW file is pslibrary's, regenerated with an added f projector that was set by agreement with VASP.", "The gap in r²SCAN+rVV10 is usually too narrow, but the 4f levels that are left out, above all Pr's and Tb's, can really lie inside a wide gap, and make the real one narrower still."], "caution": "Some of these results are doubtful; see the notes after them.", "values": {"gap_slope_with_pressure_meV_per_GPa": -34.6, "gap_slope_with_log_volume_eV": 0.97, "least_direct_gap_slope_with_log_volume_eV": 1.1, "hydrostatic_bulk_modulus_GPa": 27.9}, "structure": {"cell": {"a": 6.318, "b": 6.667, "c": 17.575}, "sites": [["Cs", "4a", -0.0016, 0.01, 0.0315], ["Tb", "4a", 0.2072, 0.5177, 0.7281], ["Si", "4a", 0.2102, 0.0196, 0.3337], ["S", "4a", 0.0547, 0.5153, 0.0945], ["S", "4a", 0.0666, 0.7477, 0.8544], ["S", "4a", 0.1043, 0.246, 0.8456], ["S", "4a", 0.111, 0.0722, 0.2202]], "relaxed_in": "r²SCAN+rVV10", "starting_structure": "a measured one from the Crystallography Open Database"}, "ground_state": {"method": "r²SCAN+rVV10", "program": "our DFT code", "energy_above_hull_meV_per_atom": 0, "band_gap_eV": 3.23, "magnetic_order_without_4f_moments": "none"}, "notes_on_the_results": {"notes": ["With 2% less and more volume (steps of 0.02 in ln V), and the shape and atoms relaxed, the pressure changes by +0.59 and −0.53 GPa, which is a bulk modulus of 27.9 GPa. Each 1% of volume changes a by 0.34%, b by 0.24% and c by 0.42%.", "The r²SCAN+rVV10 gap changes by −20 meV when squeezed and by +19 meV when stretched, so dE/d ln V is 0.97 eV and dE/dP is −34.6 meV per GPa.", "The least direct gap changes by −24 meV when squeezed and by +20 meV when stretched, so its dE/d ln V is 1.10 eV and its dE/dP is −39.4 meV per GPa.", "A slope of under 1 eV in the volume is within the method's error, so even its sign is unsure."]}, "run_times": {"this_property": ["Our DFT code, r²SCAN+rVV10 relaxation in a fixed cell, 6 runs (28 atoms, 60 k-points): from 27 s (1 step) to 74 s (5 steps) on 16 vCPUs (AMD EPYC), summing to 5.1 min.", "Our DFT code, r²SCAN+rVV10 single point with band energies, 3 runs (28 atoms, bands at 28 k-points): from 21 s (12 k-points) to 26 s (18 k-points) on 16 vCPUs (AMD EPYC), summing to 72 s.", "Together these used 1.7 vCPU-hours."]}}